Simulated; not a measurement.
{"formula": "ScZr3C2S2", "space_group": "P3m1", "property": "optical response and colour of a metal", "method": {"name": "r²SCAN", "program": "dft", "known_error": "In our tests on 21 metals, its reflectance near 633 nm missed the measured one by 4 percentage points in the median, but by 19 to 28 in copper, TiN and AuAl₂, and in an earlier test by 38 in VN."}, "notes": ["The spectrum is that of independent particles, without local fields or spin–orbit coupling. The free electrons' damping isn't calculated, but taken as 0.1 eV. The transitions between bands are smeared by 0.1 eV, and their lifetimes, which would smooth peaks and dips, are left out.", "A reflectance is a flat surface's at normal incidence, and the colour is that of its mirror reflection in daylight. They and ε are means over polarisations. The film is free-standing and has that mean ε, and the sunlight is AM1.5G. The sphere is far smaller than the wavelength, and a value for a range is a mean over photon energy.", "The lowest plasmon is taken as the first energy at which ε₁ rises through zero with an ε₂ under 2, or under 5 if that zero is sharp. The strongest peak of energy loss can lie far higher. Over 8 eV ε₁ often grazes zero, so the plasmon can be many eV wide, and another zero could have counted. Its energy hasn't been tested against measurement."], "structure": {"cell": {"a": 3.429, "c": 12.149}, "sites": [["Sc", "1a", 0, 0, 0], ["Zr", "1a", 0, 0, 0.2955], ["Zr", "1b", "1/3", "2/3", 0.4972], ["Zr", "1b", "1/3", "2/3", 0.7986], ["C", "1c", "2/3", "1/3", 0.3965], ["C", "1c", "2/3", "1/3", 0.8975], ["S", "1a", 0, 0, 0.6479], ["S", "1b", "1/3", "2/3", 0.1474]], "relaxed_in": "r²SCAN", "starting_structure": "a calculated one from the Open Quantum Materials Database"}, "values": {"unscreened_plasma_energy_of_free_electrons_eV": 3.16, "least_unscreened_plasma_energy_over_polarisations_eV": 1.79, "polarisation_of_plasmon_and_onset": "across c", "lowest_plasmon_eV": 20.37, "interband_onset_eV": null, "reflectance_percent": {"450 nm": 40, "550 nm": 37, "633 nm": 39, "650 nm": 41}, "permittivity_at_633_nm": {"ε1": 4.3, "ε2": 8.9}, "interband_ε2": {"0.5 eV": 42, "0.75 eV": 18, "1 eV": 19, "1.25 eV": 19, "1.5 eV": 15, "2 eV": 8.8, "3 eV": 9.3, "5 eV": 7.9}, "colour_CIELAB": {"L*": 68, "a*": 2, "b*": -2, "C*": 3}, "sunlight_absorbed_by_an_opaque_piece_percent": 53, "daylight_through_a_10_nm_film_percent": 40, "width_of_hyperbolic_range_eV": 0.0, "absorption_of_a_small_sphere_in_water_um2_per_um3": {"400 to 700 nm": 18, "700 to 1350 nm": 6.9}, "mean_interband_ε2_from_800_to_2500_nm": 20}, "ground_state": {"method": "r²SCAN", "program": "dft", "energy_above_hull_meV_per_atom": 21, "magnetic_order": "none"}, "notes_on_the_results": {"notes": ["The free electrons' plasma energy is 3.16 eV (3.7 across c and 1.8 along c). The plasmon is given for light polarised across c, where the crystal conducts best. That polarisation's ε₁ first rises through zero at 1.97 eV, but with an ε₂ of 8.1 that is too damped to count as a plasmon. The lowest zero that is sharp, or has little loss, is the plasmon at 20.37 eV.", "Up to 8 eV, the mean ε₂ of the transitions between bands has local peaks of 13 at 2.6 eV and 10 at 6.0 eV. For light polarised across c, the ε₂ of the transitions between bands is already over 1 at 0.3 eV, the lowest energy that is looked at, so no onset is given. A clear window, in which it stays under 1 just above the plasmon, is looked for only where the plasmon lies under 5 eV.", "At 633 nm, by axis, ε is −0.12 + 8.1i across c and 13 + 11i along c.", "The absorption of a small sphere of it in water has no strong, clear peak between 0.5 and 5 eV. The sphere's plasmon needs ε₁ near −3.5 and a small ε₂.", "From 0.32 eV to 1.96 eV, ε₁ is negative for one polarisation and positive for another, and that is the widest of several such stretches. But to count as hyperbolic it has to be larger in size than ε₂ in both, and no such range is 0.05 eV wide. Within that stretch it comes nearest at 0.64 eV, where ε is −32 + 35i across c and 14 + 14i along c."]}, "run_times": {"this_property": ["r²SCAN single point with independent-particle optics (8 atoms, 676 k-points, 92 bands, k·p interpolation between the k-points): 62 s on 4 vCPUs (AMD EPYC)."]}}